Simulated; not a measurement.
{"formula": "La3IrIn", "space_group": "Cmmm", "property": "Bader charges", "method": {"name": "r²SCAN, with Bader's analysis of the density", "program": "our DFT code", "known_error": "In our tests on over 100 crystals, our DFT code's and VASP's mean charges of an element differed by 0.01 e in the median, and by about 0.3 e at most, in perchlorates, where our DFT code's match a calculation with all the electrons."}, "notes": ["Sites are numbered by element in the order of the structure's list, and are given only where an element's atoms differ by 0.05 e or more.", "A Bader charge is not an oxidation state: in a salt it's usually smaller, and in an alloy it also counts how the atoms share the space.", "Our own script averages the atoms' charges, and gives any maximum of the density on a bond between two like atoms of a non-metal or metalloid to those atoms.", "Electrons between the atoms, as in an electride, count as an atom's unless the density has a maximum there.", "The values leave out spin–orbit coupling."], "values": {"mean_charges_e": {"La": 1.15, "Ir": -1.89, "In": -1.55}, "charges_of_unlike_sites_e": {"La1": 1.32, "La2": 1.06}, "mean_basin_volumes_Å3": {"La": 26.7, "Ir": 32.1, "In": 41.3}}, "structure": {"cell": {"a": 7.696, "b": 9.127, "c": 8.749}, "sites": [["La", "4i", 0, 0.2147, 0], ["La", "8o", 0.2654, 0, 0.3123], ["Ir", "4g", 0.3075, 0, 0], ["In", "4j", 0, 0.2391, 0.5]], "relaxed_in": "r²SCAN", "starting_structure": "a calculated one from the Open Quantum Materials Database"}, "ground_state": {"method": "r²SCAN", "program": "our DFT code", "energy_above_hull_meV_per_atom": 10, "magnetic_order": "none"}, "run_times": {"this_property": ["Our DFT code, r²SCAN single point with Bader charges (10 atoms, 294 k-points): 54 s on 4 vCPUs (AMD EPYC)."]}}